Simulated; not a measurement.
{"formula": "NdCdPO", "space_group": "R-3m", "property": "band gap", "method": {"name": "HSE06, without phonons or spin–orbit coupling", "program": "our DFT code", "known_error": "In our tests on six semiconductors with 4f electrons in the core, HSE06's gap was narrower than the measured one, mostly an edge of absorption, by 0.35 eV on average and by up to 0.6."}, "notes": ["Real 4f levels can lie within the gap, and absorb light below it.", "Coordinates of k are in the reciprocal axes of the conventional cell.", "The remaining notes are on the crystal's structure and ground state.", "Nd is calculated as trivalent, with its 4f electrons held in the core, so their moment and levels are left out. Its PAW file is pslibrary's, regenerated with an added f projector that was set by agreement with VASP."], "values": {"band_gap_eV": 1.93, "gap_type": "indirect", "valence_top_at": "zone-boundary point k = (0, 0, 1.5)", "conduction_bottom_at": "Γ", "least_direct_gap_eV": 2.02, "least_direct_gap_at": "Γ"}, "structure": {"cell": {"a": 4.137, "c": 31.893}, "sites": [["Nd", "6c", 0, 0, 0.1213], ["Cd", "6c", 0, 0, 0.3025], ["P", "6c", 0, 0, 0.392], ["O", "6c", 0, 0, 0.1939]], "relaxed_in": "r²SCAN", "starting_structure": "a calculated one, made by putting other elements into a structure from the Materials Project or the Crystallography Open Database and relaxing it with the learned potential PET-OMat"}, "ground_state": {"method": "r²SCAN", "program": "our DFT code", "energy_above_hull_meV_per_atom": 0, "band_gap_eV": 1.53, "magnetic_order_without_4f_moments": "none"}, "notes_on_the_results": {"notes": ["At their nearest, the two edges' k-points lie 0.30 Å⁻¹ apart."]}, "run_times": {"this_property": ["Our DFT code, HSE06 single point with band energies (8 atoms, 100 k-points, bands at 2 k-points): 28 s on 16 vCPUs (AMD EPYC)."]}}